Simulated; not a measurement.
{"film": "amorphous In–Ga oxide (In:Ga = 1:1)", "defect": "one added H", "method": "Plane-wave PAW DFT in VASP 6.6.1, with the potentials In_d, Ga_d_GW, Zn, O and H, at 450 eV, in a periodic amorphous cell of about 72 metal atoms, made self-consistent at the one k-point (¼, ¼, ¼). Each run begins with a rough one in PBEsol, which in a charged cell gives a BRMIX warning, as it starts from neutral atoms. Every run is a single point at a structure that r²SCAN relaxed in our DFT code, in a cell that a learned potential had quenched. A defect's structure is a minimum from a search about one site. It needn't be the lowest there, nor its charge the stable one. The cell has one defect for about 100 O, and a uniform background cancels any charge. Its O are matched to the perfect film's by the least movement, which also names any vacant site, and a distance from the defect is from the nearest of that site and its H. r²SCAN and LAK are meta-GGAs, and HSE06 is a screened hybrid. A shift is a core electron's binding energy, as XPS sees it, less its element's mean in the perfect cell. An initial-state shift has no hole, and is that of the depth of r²SCAN's 1s level, for the metals too. A shift with the hole comes from the cost in total energy of taking an electron from one atom's O 1s, In 3d, Ga 2p or Zn 2p shell and out of the cell, while the valence electrons relax, without spin, and the atoms and the other core electrons are held. That cost less the 1s level's depth is set against its mean over eight O, or two atoms of that metal, drawn at random from the perfect cell, and the difference is added to the initial-state shift. A defect's cell is aligned with the perfect one on the levels of the half of the atoms that lie furthest from the defect. The atoms described are any hydroxyl's O, the nearest metal to any H on metal and, where electrons are trapped, the nearby metal or pair of metals whose spheres gain most s electrons in r²SCAN. Beside an H, those must also match the metals that hold the electrons in our DFT code. If that leaves no O or no metal, the most changed one is added, which is that within 4 Å whose 1s level the defect moves most, up or down. In, Ga and Zn count as bonded to O within 2.65, 2.35 and 2.5 Å, and to H within 2.45, 2.2 and 2.25, and H to O within 1.3.", "film's_making": "The film is modelled by 8 cubic, periodic and stoichiometric cells of 180 atoms, with no surface and no hydrogen of their own. A learned potential cooled each from a melt, at 10 K/ps from 1,900 to 700 K, at no pressure. r²SCAN relaxed the cells to zero pressure, though a cube keeps a shear stress of about 1 GPa, and aged them: it put a vacancy (neutral, and +2) or a proton at each O, or a hydride beside each metal atom, relaxed, undid that and relaxed again, and kept any form that was over 0.04 eV lower with no O–O or metal–metal bond. A wider search can still find lower ones. A sputtered or ALD film isn't made so, and its structure may differ.", "known_errors": "An initial-state shift can have the wrong sign beside a defect: in our first 450 or so defects, r²SCAN's hole added 0.4 to 1.0 eV at a hydroxyl, and took 0.3 to 1.0 eV from a metal with trapped electrons, 0.2 ± 0.1 from a hydride's metal and 0.1 ± 0.2 from an O beside a vacancy. Beside a charged defect that was alone, with no free carriers, the shifts would be roughly 0.2 eV higher for each positive charge and lower for each negative one, which can be 100% of them, and that isn't added. The few drawn atoms leave the zero of the shifts with a hole unsure by about 0.04 eV, or 8% of a shift of 0.5 eV. In five defects' cells, a cutoff of 600 eV or four k-points moved r²SCAN's shifts by at most 0.01 eV, or 2% of their mean size. Between gases, such shifts were within about 5% of those of PySCF with all electrons, though each metal had only two or three gases. No larger cell was tried, and no second code has repeated a film.", "lab_check": "Against hydroxyls' measured O 1s shifts in eight crystalline hydroxides and oxyhydroxides, r²SCAN's were 14% (0.16 eV) off on average, mostly too small, which passes our bar of 25%. LAK's and HSE06's were 12% off. In amorphous InGaZnO₄, ZnGa₂O₄ and ZnAl₂O₄, seven separations of O 1s from a metal's line, less the same in that metal's own oxide, were 92% (0.23 eV) off in r²SCAN, which misses that bar, though the sources themselves scatter by 0.1 to 0.3 eV. The shifts of metal–metal bonds in GaSe and InSe had the right sign and were 33% too small, but are too few for a test. No shift at a vacancy or a hydride was checked.", "series": "XPS shifts: added H atoms in amorphous In–Ga oxide (In:Ga = 1:1)", "cell": {"name": "cell 2, site 170", "atoms_with_no_defect": "In36 Ga36 O108", "side_Å": 13.21, "film's_density_g/cm³": 6.02}, "charge": "+1", "hydrogen_is": "a hydroxyl", "atoms_within_4_Å_of_the_defect_or_described_below,_by_their_numbers_in_this_cell,_xyz_in_Å": "H 180: 0.00 0.00 0.00; O 134: -0.63 0.19 0.73; O 78: 1.34 -0.07 -1.28; In 30: 0.20 1.88 1.74; O 117: 0.25 2.55 -0.41; O 170: 2.05 0.69 1.63; Ga 66: 1.75 1.74 -1.33; In 13: -2.67 0.82 0.45; O 95: -1.09 -2.49 1.00; Ga 36: -1.05 -1.19 2.50; Ga 68: -1.85 -2.32 -0.66; Ga 45: 2.83 -1.13 -0.85; O 90: -2.96 -0.91 -0.68; O 113: -0.70 -2.43 -2.10; O 149: -0.05 0.45 3.40; O 146: 0.87 -1.93 2.72; In 4: 0.76 -1.31 -3.10; O 171: -2.70 -0.21 2.25; Ga 70: 1.66 -0.31 3.09; O 81: 2.56 -2.43 0.38; In 17: 0.75 -3.50 0.91; O 76: -2.19 2.54 1.81; O 89: 3.04 2.53 -0.25", "atoms": [{"line": "O 1s of atom 134", "is": "a hydroxyl's O", "neighbours_(and_how_many_O_each_metal_has)": "In at 2.13 Å (6 O), In at 2.16 Å (5 O), Ga at 2.28 Å (6 O); H at 0.985 Å", "from_the_defect_Å": 0.99, "in_the_perfect_film": "Ga at 1.85 Å (5 O), In at 2.07 Å (5 O), In at 2.09 Å (6 O)", "moved_from_there_Å": 0.48, "initial-state_shift_in_r²SCAN_eV": 0.85, "of_which_the_change_from_the_perfect_film_eV": 1.14, "shift_with_the_hole_eV": {"r²SCAN": 1.45, "LAK": 1.55, "HSE06": 1.47}}, {"line": "In 3d of atom 13", "is": "the most changed metal within 4 Å", "neighbours": "O at 2.03, 2.07, 2.09, 2.16 and 2.25 Å; nearest metal In at 3.15 Å", "from_the_defect_Å": 2.83, "in_the_perfect_film": "O at 2.05, 2.06, 2.07, 2.11 and 2.29 Å; nearest metal In at 3.15 Å", "moved_from_there_Å": 0.09, "initial-state_shift_in_r²SCAN_eV": 0.38, "of_which_the_change_from_the_perfect_film_eV": 0.46, "shift_with_the_hole_eV": {"r²SCAN": 0.42, "LAK": 0.42, "HSE06": 0.46}}], "other_atoms_within_4_Å": {"columns": "the atom (and its neighbours), its distance from the defect in Å, its initial-state shift in r²SCAN, and the change in that from the perfect film, in eV", "rows": ["O 78 (InGa2) 1.85 0.44 0.38", "In 30 (6 O) 2.57 0.39 0.44", "O 117 (In2Ga2, was InGa2) 2.60 0.57 0.08", "O 170 (In2Ga) 2.71 -0.16 0.21", "Ga 66 (4 O) 2.80 -0.04 0.23", "O 95 (InGa2) 2.90 0.34 0.04", "Ga 36 (6 O, was 5 O) 2.96 0.60 0.15", "Ga 68 (4 O) 3.04 -0.03 0.02", "Ga 45 (4 O) 3.16 -0.04 0.06", "O 90 (In2Ga) 3.17 -0.15 0.02", "O 113 (In2Ga) 3.29 -0.01 0.02", "O 149 (In2Ga2) 3.43 0.41 0.60", "O 146 (In2Ga2) 3.44 0.49 -0.05", "In 4 (6 O) 3.45 -0.27 0.15", "O 171 (InGa2) 3.52 0.26 0.44", "Ga 70 (4 O) 3.52 0.25 0.22", "O 81 (In2Ga) 3.55 -0.04 -0.01", "In 17 (6 O) 3.69 0.26 -0.03", "O 76 (In3Ga) 3.82 1.36 0.71", "O 89 (In2Ga) 3.96 -0.12 0.06"]}, "initial-state_shifts_in_r²SCAN_of_the_cell's_107_O_other_than_a_hydroxyl's": {"mean_change_from_the_perfect_film_of_the_12_within_4_Å_eV": 0.21, "greatest_eV": {"here": 1.36, "at_the_same_sites_in_the_perfect_film": 1.05}, "number_over_+0.8_eV": {"here": 3, "at_the_same_sites_in_the_perfect_film": 2}}, "rough_addition_to_the_shifts_beside_the_defect_if_it_were_alone,_with_no_background_or_free_carriers,_as_a_point_charge_in_the_film's_calculated_static_permittivity_eV": 0.2, "mean_seconds_for_one_hole_on_16_vCPUs,_with_the_last_two_starting_from_r²SCAN's_orbitals": {"the start in PBEsol": 178, "r²SCAN": 258, "LAK": 320, "HSE06": 2156}, "run_times": ["r²SCAN ground state, with core levels and field gradients, in VASP, 2 runs (180 to 181 atoms): 407 to 749 s each on 16 vCPUs (AMD EPYC).", "single points with a core hole in r²SCAN, then LAK, then HSE06, in VASP, 2 runs (181 atoms): 2,900 to 2,929 s each on 16 vCPUs (AMD EPYC).", "LAK ground state, with core levels and field gradients, in VASP (181 atoms): 557 s on 16 vCPUs (Intel Xeon).", "HSE06 ground state, with core levels and field gradients, in VASP (181 atoms): 2,381 s on 16 vCPUs (Intel Xeon)."]}